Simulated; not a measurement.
{"formula": "ZrCuB", "space_group": "Cmcm", "property": "relaxed structure and formation energy", "method": {"name": "r²SCAN", "program": "dft", "known_error": "On alloys and other crystals with few anions or none in our tests, it missed measured formation enthalpies by 0.05 eV per atom and volumes by 1.5% on average. Its competing phases and elements may have used any of our builds. Put on one zero, their energies agreed within 0.13 meV per atom in nine of ten, but about one magnetic run in fifty ended in another state."}, "notes": ["A learned potential took the relaxation's first steps, and DFT finished it. No distortion of lower symmetry was looked for, except any that an order of spins or orbitals brings, so the crystal may be unstable against one.", "The hull is built from a list of measured and predicted phases of these elements, in the same method. Most of those were relaxed by a learned potential and then loosely by DFT, which in a few left the potential's cell as it was.", "In our tests the cohesive energies of 22 transition metals missed by 0.4 eV per atom on average, and a compound carries its elements' errors in proportion.", "The states at the Fermi level are averaged over about 0.1 eV.", "The formation energy is relative to ω-Zr (lower in r²SCAN than its usual form), fcc Cu and α-rhombohedral B.", "Our list of phases has no other structure of this formula, so none was compared."], "structure": {"cell": {"a": 3.484, "b": 13.967, "c": 3.159}, "sites": [["Zr", "4c", 0, 0.097, 0.25], ["Cu", "4c", 0, 0.2921, 0.25], ["B", "4c", 0, 0.4692, 0.25]], "relaxed_in": "r²SCAN", "before_relaxation": {"source": "a calculated one from the Alexandria database", "space_group": "Cmcm", "cell": {"a": 3.495, "b": 14.116, "c": 3.173}, "sites": [["Zr", "4c", 0, 0.0962, 0.25], ["Cu", "4c", 0, 0.2921, 0.25], ["B", "4c", 0, 0.47, 0.25]]}}, "values": {"formation_energy_eV_per_atom": -0.585, "energy_above_hull_meV_per_atom": 37, "cohesive_energy_eV_per_atom": 5.84, "band_gap_eV": 0.0, "states_at_fermi_level_per_eV_per_atom": 0.27, "unenhanced_sommerfeld_coefficient_mJ_per_K2_per_mol_of_atoms": 0.63, "density_g_per_cm3": 7.16, "volume_Å3_per_atom": 12.81, "magnetic_order": "none", "dimensions_of_bonding": 3, "is_polar": false, "nearest_neighbours_Å": {"B–B": 1.8, "Cu–B": 2.47, "Zr–B": 2.49}, "neighbours": {"Zr": "6 B (2 at 2.49 and 4 at 2.53 Å), 5 Cu (1 at 2.72 and 4 at 2.82 Å) and 6 Zr (2 at 3.14, 2 at 3.16 and 2 at 3.48 Å)", "Cu": "1 B at 2.47 Å, 6 Cu (4 at 2.63 and 2 at 3.16 Å) and 5 Zr (1 at 2.72 and 4 at 2.82 Å)", "B": "2 B at 1.80 Å (123° apart), 1 Cu at 2.47 Å and 6 Zr (2 at 2.49 and 4 at 2.53 Å)"}, "lowest_mixture_of_other_formulas": [{"formula": "ZrB2", "space_group": "P6/mmm", "share_of_atoms": 0.5, "formation_energy_eV_per_atom": -1.063, "structure_is_from": "the Materials Project"}, {"formula": "Zr3Cu8", "space_group": "Pnma", "share_of_atoms": 0.282, "formation_energy_eV_per_atom": -0.181, "structure_is_from": "the Materials Project"}, {"formula": "Zr7Cu10", "space_group": "Cmce", "share_of_atoms": 0.218, "formation_energy_eV_per_atom": -0.183, "structure_is_from": "the Materials Project"}], "energy_above_that_mixture_meV_per_atom": 37}, "notes_on_the_results": {"notes": ["No lower state came from starting with parallel spins.", "Its electrons could fill whole bands, but these overlap the next by at least 1.40 eV."]}, "run_times": {"relaxation_and_ground_state": ["The learned potential PET-MAD, first guess at the structure, which DFT may not use (6 atoms): 14 s on 4 vCPUs (AMD EPYC).", "r²SCAN single point, 5 runs (6 atoms): from 8 s (120 k-points, spin-polarised) to 14 s (1,152 k-points) on 4 vCPUs (AMD EPYC), summing to 56 s.", "r²SCAN relaxation (6 atoms, 512 k-points, 5 steps): 11 s on 4 vCPUs (AMD EPYC).", "r²SCAN relaxation (6 atoms, 1,152 k-points, 5 steps): 11 s on 16 vCPUs (AMD EPYC).", "r²SCAN single point with band energies (6 atoms, 576 k-points, bands at 448 k-points): 9 s on 16 vCPUs (AMD EPYC).", "Together these used 11 vCPU-minutes."]}}